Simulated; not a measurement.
{"formula": "Y2PtSi2", "space_group": "P4/mbm", "property": "orbital make-up of the electronic states", "method": {"name": "r²SCAN, with Löwdin's projections of the states", "program": "our DFT code", "known_error": "In our tests on 61 crystals, our DFT code and VASP agreed within 0.05 eV on a centre and 1 point on a share nine times in ten, but another choice of orbitals often changes a share by 10 to 60% of itself, and typically moves a centre by 0.1 eV, or by 0.3 for an early metal's d and 0.7 for a metal's p."}, "notes": ["Our DFT code projects the states on free atoms' orbitals, made orthogonal by Löwdin's method, and our own script averages over energy, so counts and shares are approximate.", "A shell's centre is the mean energy of the middle 80% of its filled states, over all its element's atoms, and its marks are the means around their 10% and 90% points. Its count includes its share of the bonds, so a formally empty shell has one too.", "Energies are from the Fermi level, and states are counted down to −12 eV, or −17 for Y 4d and Si 3p. A shell may have gaps between its marks, so its centre is a mean and needn't be a level. Weight in a distant band can pull a mark far out, and the centre too.", "Densities of states are of both spins, and are converged to about 5%, except beside narrow peaks and in dips. Those at the Fermi level are averaged over about 0.1 eV, so beside a steep edge they take in its tail.", "The rest of the states lies in shells that aren't named, such as most elements' outer s, or in no orbital, as between the atoms. Most metals' empty p shells aren't projected on, so their neighbours' counts and shares take in part of that weight.", "The d shell of Y is wide enough to take in part of the neighbours' states, so its weight in the filled states and at the Fermi level can be too high.", "These states are calculated without spin–orbit coupling, which would split Pt 5d."], "caution": "The crystal's structure or ground state is in some doubt; see the notes after the results.", "values": {"filled_shells": {"Y 4d": {"electrons_per_atom": 2.3, "centre_eV": -2.35, "lower_mark_eV": -7.1, "upper_mark_eV": -0.3}, "Pt 5d": {"electrons_per_atom": 8.9, "centre_eV": -4.08, "lower_mark_eV": -5.8, "upper_mark_eV": -2.5}, "Si 3p": {"electrons_per_atom": 2.9, "centre_eV": -3.43, "lower_mark_eV": -6.7, "upper_mark_eV": -1.3}}, "states_at_the_fermi_level_per_eV_per_atom": 0.34, "mean_states_per_eV_per_atom_in_ranges_from_the_fermi_level": {"−1.5 to 0 eV": 0.47, "−0.3 to 0 eV": 0.38, "0 to 0.3 eV": 0.31, "0 to 1.5 eV": 0.36}, "shares_at_the_fermi_level_percent": {"Y 4d": 68, "Si 3p": 8, "Pt 5d": 7, "the rest": 16}, "states_at_the_fermi_level_per_eV_per_atom_of_its_element": {"Y 4d": 0.58, "Pt 5d": 0.13, "Si 3p": 0.07}}, "structure": {"cell": {"a": 6.48, "c": 4.561}, "sites": [["Y", "4g", 0.1739, 0.6739, 0], ["Pt", "2b", 0, 0, 0.5], ["Si", "4h", 0.3657, 0.8657, 0.5]], "relaxed_in": "r²SCAN", "starting_structure": "a calculated one from the Open Quantum Materials Database"}, "ground_state": {"method": "r²SCAN", "program": "our DFT code", "energy_above_hull_meV_per_atom": 58, "magnetic_order": "none"}, "notes_on_the_results": {"notes": ["Within 1.5 eV of the Fermi level the density of states, per eV and atom and averaged over about 0.1 eV, is highest (0.77) at +0.45 eV. It stays above half of that from +0.28 to +0.62 eV. Within 1.5 eV of the Fermi level it is lowest (0.15) at +0.95 eV.", "The remaining notes are on the crystal's structure and ground state.", "Another structure of this formula, one from OQMD in space group C2/m, lies 43 meV per atom below the crystal."]}, "run_times": {"this_property": ["Our DFT code, r²SCAN single point with density of states (10 atoms, 288 k-points, 1,500-point k-mesh for the density of states): 23 s on 16 vCPUs (Intel Xeon)."]}}